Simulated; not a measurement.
{"formula": "C14H8Mn2N2O10", "space_group": "P2_1/c", "property": "Bader charges", "method": {"name": "r²SCAN+rVV10, with Bader's analysis of the density", "program": "our DFT code", "known_error": "In our tests on over 100 crystals, our DFT code's and VASP's mean charges of an element differed by 0.01 e in the median, and by about 0.3 e at most, in perchlorates, where our DFT code's match a calculation with all the electrons."}, "notes": ["Sites are numbered by element in the order of the structure's list, and are given only where an element's atoms differ by 0.05 e or more.", "A Bader charge is not an oxidation state: in a salt it's usually smaller, and in an alloy it also counts how the atoms share the space.", "Our own script averages the atoms' charges, and gives any maximum of the density on a bond between two like atoms of a non-metal or metalloid to those atoms.", "The remaining notes are on the crystal's structure and ground state.", "Without a U, the gap in r²SCAN+rVV10 of a compound with moments on an open d shell can be several times too narrow.", "r²SCAN+rVV10 can choose the wrong magnetic order, or give one to a crystal that really has none."], "values": {"mean_charges_e": {"N": -1.35, "H": 0.37, "Mn": 1.59, "C": 0.67, "O": -1.28}, "charges_of_unlike_sites_e": {"H1": 0.63, "H2": 0.65, "H3": 0.09, "H4": 0.1, "C1": 1.78, "C2": 0.57, "C3": 1.76, "C4": 0.57, "C5": -0.02, "C6": 0.0, "C7": 0.01}, "mean_basin_volumes_Å3": {"N": 13.1, "H": 4.0, "Mn": 10.1, "C": 8.6, "O": 15.7}}, "structure": {"cell": {"a": 11.288, "b": 5.271, "c": 14.811, "beta": 122.63}, "sites": [["N", "4e", 0.2103, 0.1668, 0.244], ["H", "4e", 0.1326, 0.2451, 0.4691], ["H", "4e", 0.2162, 0.0225, 0.5599], ["H", "4e", 0.363, 0.1576, 0.9995], ["H", "4e", 0.4716, 0.7537, 0.8548], ["Mn", "4e", 0.015, 0.2343, 0.5902], ["C", "4e", 0.1277, 0.0155, 0.811], ["C", "4e", 0.2366, 0.2095, 0.8312], ["C", "4e", 0.2447, 0.6727, 0.6539], ["C", "4e", 0.2935, 0.5257, 0.7552], ["C", "4e", 0.3495, 0.2325, 0.4329], ["C", "4e", 0.4095, 0.5961, 0.8537], ["C", "4e", 0.44, 0.0347, 0.4462], ["O", "4e", 0.0434, 0.5503, 0.2162], ["O", "4e", 0.1224, 0.101, 0.5057], ["O", "4e", 0.1234, 0.6112, 0.5757], ["O", "4e", 0.1307, 0.5572, 0.3936], ["O", "4e", 0.322, 0.6561, 0.1551]], "relaxed_in": "r²SCAN+rVV10", "starting_structure": "a measured one from the Crystallography Open Database"}, "ground_state": {"method": "r²SCAN+rVV10", "program": "our DFT code", "energy_above_hull_meV_per_atom": 167, "magnetic_order": "antiferromagnetic"}, "notes_on_the_results": {"notes": ["The basins leave out 4% of the cell, where the density is under 0.001 electrons per bohr³."]}, "run_times": {"this_property": ["Our DFT code, r²SCAN+rVV10 single point with Bader charges (72 atoms, 60 k-points, spin-polarised): 5.3 min on 16 vCPUs (Intel Xeon)."]}}